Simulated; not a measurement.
{"formula": "ZnAs2", "space_group": "P2_1/c", "property": "relaxed structure and ground state", "method": {"name": "RPBE", "program": "dft", "in_general": "The crystal is relaxed with density functional theory in a plane-wave PAW code, using RPBE, a GGA functional, with spin. DFT starts from a learned potential's guess (PET-MAD or PET-OMat) where that lies near the starting structure, and from the starting structure too where the guess goes far. A few collinear magnetic orders are tried wherever a moment survives, and the relaxation keeps the starting symmetry unless such an order lowers it. All this is at 0 K, for perfectly ordered crystals, without zero-point energy, spin–orbit coupling, a Hubbard U or long-range dispersion forces."}, "values": {"volume_Å3_per_atom": 25.08, "density_g_per_cm3": 4.75, "formation_energy_eV_per_atom": -0.136, "band_gap_eV": 0.28, "least_direct_gap_eV": 0.28, "magnetic_order": "none"}, "structure": {"cell": {"a": 9.498, "b": 7.883, "c": 8.234, "beta": 102.53}, "sites": [["Zn", "4e", 0.0793, 0.2486, 0.3941], ["Zn", "4e", 0.3882, 0.6005, 0.223], ["As", "4e", 0.0685, 0.7451, 0.8927], ["As", "4e", 0.2378, 0.5128, 0.4343], ["As", "4e", 0.2428, 0.5094, 0.9352], ["As", "4e", 0.3839, 0.5756, 0.7195]], "relaxed_in": "RPBE", "starting_structure": "a measured one from the Crystallography Open Database", "before_relaxation": {"space_group": "P2_1/c", "cell": {"a": 9.287, "b": 7.691, "c": 8.01, "beta": 102.28}, "sites": [["Zn", "4e", 0.0809, 0.2479, 0.3957], ["Zn", "4e", 0.3925, 0.5963, 0.2207], ["As", "4e", 0.0691, 0.7468, 0.8919], ["As", "4e", 0.2401, 0.513, 0.4345], ["As", "4e", 0.2414, 0.5082, 0.9368], ["As", "4e", 0.3803, 0.5776, 0.7226]]}}, "measured": ["Measured at an unlisted temperature: a = 9.287 Å, b = 7.691 Å, c = 8.010 Å and β = 102.28° (Fleet, Acta Crystallographica B 30, 122, 1974; COD 2106677). The relaxed volume is 7.7% larger. In the measured cell, the relaxed fractional coordinates put every atom within 0.06 Å of its measured place."], "notes_on_the_results": {"notes": ["Relaxed ZnAs₂: space group P2_1/c, 24 atoms in the primitive cell, 25.08 Å³ per atom, 4.75 g/cm³", "Neighbours: Zn1 has 4 As at 2.47 to 2.55 Å [ZnAs₄ tetrahedron]. Zn2 has 4 As (1 at 2.53, 1 at 2.55 and 2 at 2.57 Å) [ZnAs₄ tetrahedron, angles 105 to 124°]. As1 has 2 As at 2.46 and 2.47 Å and 2 Zn at 2.47 and 2.48 Å. As2 has 2 As at 2.47 and 2.50 Å and 2 Zn at 2.55 and 2.57 Å. As3 has 2 As at 2.46 and 2.50 Å and 2 Zn at 2.54 and 2.57 Å. As4 has 2 As at 2.50 Å and 2 Zn at 2.53 and 2.55 Å.", "Formation energy: −0.136 eV per atom, from hcp Zn (space group P6_3/mmc) and grey As (space group R-3m).", "Magnetism: no moments survive from a start with parallel spins.", "Band gap (RPBE): 0.28 eV, direct, at Γ."]}, "run_times": {"this_calculation": ["The learned potential PET-MAD, first guess at the structure, which DFT may not use (24 atoms): 23 s on 4 vCPUs (AMD EPYC).", "RPBE single point, 4 runs (24 atoms): from 11 s (24 k-points, light settings) to 28 s (3×3×3 k-mesh, spin-polarised) on 4 vCPUs (AMD EPYC), summing to 81 s.", "RPBE single point (24 atoms, 96 k-points): 27 s on 16 vCPUs (AMD EPYC).", "RPBE relaxation (24 atoms, 36 k-points, 6 steps): 30 s on 16 vCPUs (Intel Xeon).", "RPBE single point with band energies, 2 runs (24 atoms, 40 k-points): 10 s (bands at 20 k-points) and 23 s (bands at 99 k-points) on 16 vCPUs (AMD EPYC).", "Together these used 31 vCPU-minutes."]}}